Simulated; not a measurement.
{"formula": "Ni2HfGa", "space_group": "Fm-3m", "property": "phonon-limited electrical resistivity", "method": {"name": "Harmonic phonons and their coupling to the electrons by linear response in PBEsol, with spin–orbit coupling, and then the Boltzmann equation, whose result our own script scales to the converged plasma energy", "program": "dft", "known_error": "In our tests on 16 heavy metals it gave 0.6 to 1.3 times the measured resistivities, and typically 0.85 times."}, "notes": ["The mesh of phonons stands for a supercell 13 Å wide. The electrons' smearing of 0.4 eV, with which the phonons were calculated, can hide a weak charge-density wave. For the sums over the Fermi surface, the phonons and their coupling were interpolated onto a much denser mesh.", "In our tests on 19 superconductors, which were without spin–orbit coupling, λ in PBEsol missed the value inferred from experiment by a factor of 1.4 on average.", "It's in PBEsol since we don't run r²SCAN's linear response with spin–orbit coupling.", "The remaining notes are on the crystal's structure and ground state.", "A real form can lie above another if it is made at high pressure or temperature. DFT can also misrank two forms, as r²SCAN puts rutile above anatase, and hcp Co above bcc."], "caution": "Some of these results are doubtful; see the notes after them.", "structure": {"cell": {"a": 6.024}, "sites": [["Ni", "8c", 0.25, 0.25, 0.25], ["Hf", "4a", 0, 0, 0], ["Ga", "4b", 0.5, 0.5, 0.5]], "relaxed_in": "r²SCAN", "starting_structure": "a measured one from the Crystallography Open Database"}, "values": {"resistivity_300K_microohm_cm": 58, "resistivity_rise_300K_percent_per_K": 0.34, "resistivity_77K_microohm_cm": 12, "resistivity_of_8nm_wire_along_best_of_three_axes_300K_microohm_cm": 65, "current_weighted_mean_free_path_300K_nm": 2.1, "drude_lifetime_300K_fs": 4.7, "electronic_thermal_conductivity_by_wiedemann_franz_300K_W_per_m_K": 13, "plasma_energy_eV": 4.2, "root_mean_square_fermi_speed_1e6_m_per_s": 0.36, "states_of_both_spins_at_fermi_level_per_eV_per_atom": 0.71, "electron_phonon_coupling_lambda": 0.87, "transport_electron_phonon_coupling": 0.94, "phonon_energy_below_which_half_of_the_transport_coupling_lies_meV": 7.2, "phonon_energy_below_which_half_of_the_resistivity_at_77K_lies_meV": 6.5}, "ground_state": {"method": "r²SCAN", "program": "dft", "energy_above_hull_meV_per_atom": 56, "magnetic_order": "none"}, "notes_on_the_results": {"notes": ["The values aren't for the structure given, but for the one to which it relaxes again in PBEsol without spin–orbit coupling, where its volume is 1.1% smaller.", "In μΩ cm, the resistivity is 1207 times the transport coupling, λ_tr, over the square of the plasma energy in eV, times 0.98 for how fully 300 K excites the phonons, and times 0.93 for the rest: the current favours the states that scatter least, and the bands change within kT of the Fermi level. The rise with temperature and the value at 77 K are by Ziman's formula, which at 77 K lay 10 to 80% above the full Boltzmann equation in our tests.", "The mean free path is so short that a real crystal's resistivity would begin to saturate, below the value given. The wire is a square one along an edge of the cubic cell, whose walls scatter every electron diffusely. Wires in other directions may differ: in our two tests on cubic metals, they gave up to 7% more in NiAl, and about twice as much in ReO₃.", "The mean free path isn't scaled to the converged plasma energy, and its convergence with the mesh for the Fermi surface wasn't checked. With an eighth of the points on the mesh for the Fermi surface, the resistivity comes out within 1%, and the wire's differs by under 1%. The full mesh's density of states is within 3% of the converged one. The phonons' own mesh wasn't refined. The phonons were calculated directly at none of the wavevectors that would double the primitive cell, so an instability there could be missed.", "The remaining notes are on the crystal's structure and ground state.", "The crystal lies 56 meV per atom above another structure of this formula, one from Alexandria in space group P6_3/mmc."]}, "run_times": {"this_property": ["PBEsol single point (4 atoms, 6×6×6 k-mesh): 4 s on 4 vCPUs (AMD EPYC).", "PBEsol relaxation, 2 runs (4 atoms): 9 s (9×9×9 k-mesh, 5 steps) and 12 s (16×16×16 k-mesh, 4 steps) on 4 vCPUs.", "PBEsol+SOC DFPT electron–phonon coupling with its ground state, Boltzmann resistivity and Eliashberg equations (4 atoms, 9×9×9 k-mesh, 3×3×3 q-mesh, 24×24×24 fine k- and q-mesh): 20 min on 60 vCPUs (Intel Xeon).", "Together these used 20 vCPU-hours."]}}